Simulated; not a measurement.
{"formula": "Ca2ZrTiO6", "space_group": "P2_1/c", "property": "effective masses", "method": {"name": "r²SCAN without spin–orbit coupling or phonons, as the bare bands' conductivity masses, averaged over each edge's carriers at 300 K", "program": "The DFT code and BoltzTraP2 26.3.1", "known_error": "We have no test on bands as narrow as its holes', whose masses depend strongly on the functional, and whose real carriers often hop as small polarons, while in our tests the electrons' masses of 12 semiconductors were 8% off HSE06's."}, "notes": ["A carrier's mass is the harmonic mean over directions.", "The distance to the next band is the least at one k-point, among the states within 0.1 eV of the edge.", "The remaining notes are on the crystal's structure and ground state.", "In a wide-gap oxide of Ti, V, Nb, Ta, Mo or W, the gap in r²SCAN is typically 0 to 15% below the measured edge of absorption, by our tests."], "structure": {"cell": {"a": 5.47, "b": 5.62, "c": 9.523, "beta": 124.81}, "sites": [["Ca", "4e", 0.2623, 0.0491, 0.7501], ["Zr", "2a", 0, 0, 0], ["Ti", "2d", 0.5, 0, 0.5], ["O", "4e", 0.1645, 0.0303, 0.2582], ["O", "4e", 0.2601, 0.6975, 0.0487], ["O", "4e", 0.3556, 0.2119, 0.0503]], "relaxed_in": "r²SCAN", "starting_structure": "a calculated one from the Alexandria database"}, "values": {"electron_mass_mₑ": 1.2, "electron_masses_by_direction_mₑ": {"along b": 1.2, "normal to the ab plane": 1.2, "along a": 1.3}, "electron_density_of_states_mass_mₑ": 1.3, "effective_density_of_conduction_states_at_300_K_per_cm3": 3.9e+19, "conduction_bottom_at": "Γ", "distance_to_the_next_conduction_band_eV": 0.04, "hole_mass_mₑ": 3.6, "hole_masses_by_direction_mₑ": {"normal to the ab plane": 2.7, "along a": 3.9, "along b": 5.0}, "hole_density_of_states_mass_mₑ": 5.7, "effective_density_of_valence_states_at_300_K_per_cm3": 3.4e+20, "valence_top_at": "Γ", "distance_to_the_next_valence_band_eV": 0.0}, "ground_state": {"method": "r²SCAN", "program": "dft", "energy_above_hull_meV_per_atom": 13, "magnetic_order": "none"}, "run_times": {"this_property": ["r²SCAN single point with band energies, 6 runs (20 atoms, 36 k-points): from 11 s (bands at 67 k-points) to 19 s (bands at 320 k-points) on 16 vCPUs (AMD EPYC), summing to 94 s.", "BoltzTraP2, band interpolation and Boltzmann transport (20 atoms, 14 bands, 714 irreducible k-points): 48 s on 4 vCPUs (AMD EPYC).", "Together these used 28 vCPU-minutes."]}}